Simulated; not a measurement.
{"formula": "SrSnB2S6", "space_group": "R-3", "property": "spin–orbit splittings at the band edges", "method": {"name": "r²SCAN with spin–orbit coupling", "program": "dft", "known_error": "In our tests on 11 semiconductors with no atom heavier than tellurium, r²SCAN's split-off energies were typically 5% under the measured ones (in Carrier and Wei, arXiv:cond-mat/0403409), while its gaps are usually too narrow, and its spin splittings have had only one test against measurement (Sakano et al., arXiv:1205.3005)."}, "notes": ["The bands, and so the gap, were made self-consistent with spin–orbit coupling, with no atom moved.", "The crystal has an inversion, which with time reversal keeps every level twofold, so no band's spins are split.", "Coordinates of k are in the reciprocal axes of the conventional cell.", "The remaining notes are on the crystal's structure and ground state.", "The gap in r²SCAN is typically 20 to 30% too narrow, by our tests."], "structure": {"cell": {"a": 6.119, "c": 20.93}, "sites": [["Sr", "3a", 0, 0, 0], ["Sn", "3b", 0, 0, 0.5], ["B", "6c", 0, 0, 0.2339], ["S", "18f", 0.019, 0.3045, 0.2393]], "relaxed_in": "r²SCAN", "starting_structure": "a calculated one from the Open Quantum Materials Database"}, "values": {"r²SCAN_gap_without_the_coupling_eV": 1.47, "r²SCAN_gap_with_the_coupling_eV": 1.45, "valence_top_at": "Γ", "conduction_bottom_at": "zone-boundary point k = (0, 0, 1.5)", "valence_spin_splitting_meV": 0, "valence_spin_splitting_coefficient_α_eV_Å": 0, "conduction_spin_splitting_meV": 0, "conduction_spin_splitting_coefficient_α_eV_Å": 0}, "ground_state": {"method": "r²SCAN", "program": "dft", "energy_above_hull_meV_per_atom": 85, "magnetic_order": "none"}, "notes_on_the_results": {"notes": ["Without the coupling, neither edge is a threefold level that lies clear of the other bands, so no split-off energy is given."]}, "run_times": {"this_property": ["r²SCAN+SOC single point with band energies (10 atoms, 50 k-points, with a search for the band edges over many further k-points): 8 s on 16 vCPUs (AMD EPYC)."]}}